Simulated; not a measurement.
{"formula": "Pt6Zn5In", "space_group": "Immm", "property": "optical response and colour of a metal", "method": {"name": "r²SCAN", "program": "dft", "known_error": "In our tests on 21 metals, its reflectance near 633 nm missed the measured one by 4 percentage points in the median, but by 19 to 28 in copper, TiN and AuAl₂, and in an earlier test by 38 in VN."}, "notes": ["The spectrum is that of independent particles, without local fields or spin–orbit coupling. The free electrons' damping isn't calculated, but taken as 0.1 eV. The transitions between bands are smeared by 0.1 eV, and their lifetimes, which would smooth peaks and dips, are left out.", "A reflectance is a flat surface's at normal incidence, and the colour is that of its mirror reflection in daylight. They and ε are means over polarisations. The film is free-standing and has that mean ε, and the sunlight is AM1.5G. The sphere is far smaller than the wavelength, and a value for a range is a mean over photon energy.", "The lowest plasmon is taken as the first energy at which ε₁ rises through zero with an ε₂ under 2, or under 5 if that zero is sharp. The strongest peak of energy loss can lie far higher. Over 8 eV ε₁ often grazes zero, so the plasmon can be many eV wide, and another zero could have counted. Its energy hasn't been tested against measurement."], "structure": {"cell": {"a": 4.053, "b": 7.15, "c": 12.199}, "sites": [["Pt", "4g", 0, 0.2353, 0], ["Pt", "8l", 0, 0.2567, 0.3314], ["Zn", "2b", 0, 0.5, 0.5], ["Zn", "4i", 0, 0, 0.17], ["Zn", "4j", 0.5, 0, 0.331], ["In", "2c", 0.5, 0.5, 0]], "relaxed_in": "r²SCAN", "starting_structure": "a calculated one from the Alexandria database"}, "values": {"unscreened_plasma_energy_of_free_electrons_eV": 7.01, "least_unscreened_plasma_energy_over_polarisations_eV": 6.12, "polarisation_of_plasmon_and_onset": "along b", "lowest_plasmon_eV": 15.54, "interband_onset_eV": null, "reflectance_percent": {"450 nm": 49, "550 nm": 54, "633 nm": 57, "650 nm": 58}, "permittivity_at_633_nm": {"ε1": -4.9, "ε2": 13}, "interband_ε2": {"0.5 eV": 46, "0.75 eV": 19, "1 eV": 14, "1.25 eV": 16, "1.5 eV": 14, "2 eV": 13, "3 eV": 10, "5 eV": 6.5}, "plasmonic_quality_−ε1/ε2_at_633_nm": 0.37, "colour_CIELAB": {"L*": 79, "a*": 0, "b*": 5, "C*": 5}, "sunlight_absorbed_by_an_opaque_piece_percent": 35, "daylight_through_a_10_nm_film_percent": 33, "width_of_hyperbolic_range_eV": 0.0, "absorption_of_a_small_sphere_in_water_um2_per_um3": {"400 to 700 nm": 21, "700 to 1350 nm": 5.9}, "mean_interband_ε2_from_800_to_2500_nm": 19}, "ground_state": {"method": "r²SCAN", "program": "dft", "energy_above_hull_meV_per_atom": 27, "magnetic_order": "none"}, "notes_on_the_results": {"notes": ["The free electrons' plasma energy is 7.01 eV (6.3 along a, 8.3 along b and 6.1 along c). The plasmon is given for light polarised along b, where the crystal conducts best. That polarisation's ε₁ first rises through zero at 4.73 eV, but with an ε₂ of 4.9 that is too damped to count as a plasmon. With such a loss a zero counts only if its width is under a fifth of its energy, and this one's width is 2.10 eV. The lowest zero that is sharp, or has little loss, is the plasmon at 15.54 eV.", "For light polarised along b, the ε₂ of the transitions between bands is already over 1 at 0.3 eV, the lowest energy that is looked at, so no onset is given. A clear window, in which it stays under 1 just above the plasmon, is looked for only where the plasmon lies under 5 eV.", "At 633 nm, by axis, ε is −0.47 + 14i along a, −13 + 11i along b and −0.64 + 14i along c. Depending on the polarisation, it reflects 49% along a, 74% along b and 49% along c, a contrast of 25 points.", "The absorption of a small sphere of it in water has no strong, clear peak between 0.5 and 5 eV, but rises to 53 μm² per μm³ by 5 eV. The sphere's plasmon needs ε₁ near −3.5 and a small ε₂.", "From 2.14 eV to 3.68 eV, ε₁ is negative for one polarisation and positive for another, and that is the widest of several such stretches. But to count as hyperbolic it has to be larger in size than ε₂ in both, and no such range is 0.05 eV wide. Within that stretch it comes nearest at 2.44 eV, where ε is 0.60 + 13i along a, −8.0 + 9.1i along b and 0.37 + 13i along c."]}, "run_times": {"this_property": ["r²SCAN single point with independent-particle optics (12 atoms, 324 k-points, 162-point k-mesh for the optics, 178 bands, k·p interpolation between the k-points): 3.8 min on 4 vCPUs (AMD EPYC)."]}}